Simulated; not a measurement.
{"step": "HCOOH* → HCO* + OH*", "covered_by": "hfac*, 3 in the cell, or 1.6 a nm²", "abbreviations": {"hfac": "hexafluoroacetylacetonate, C5HO2F6"}, "face": "Ir(211)", "about": "Part of a network of reactions for the thermal atomic layer deposition of Ir on itself. The slab was cut from the crystal at rev-vdW-DF2's lattice (a = 3.859 Å), and is 8.5 Å thick, with its lowest 50% of atoms held. It has (111) terraces three atoms wide, between (100) steps. In rev-vdW-DF2's tests of this slab with Cl, CO and an adatom, a finer k-mesh than the energies' moved an energy of adsorption by up to 0.008 eV (0.4%), a wider cell (where the site was the same) by 0.009 eV (0.5%), and more held layers by 0.02 eV (1.2%), where the percentages are of those energies' mean size.", "method": "Plane-wave PAW DFT in our DFT code. rev-vdW-DF2 made the structures and vibrations, from starts that learned potentials proposed, and r²SCAN+rVV10, optB88-vdW and RPBE are single points on those structures. optB88-vdW is close kin to rev-vdW-DF2, so their agreement shows little. RPBE has no dispersion, so it binds large fragments too weakly, to the slab and to each other. A star marks what is adsorbed. Energies are electronic, with no zero-point energy unless they say so. PET-MAD ran with D3 dispersion. The slab is Ir120, with its lowest 60 atoms held, in a cell of 1.82 nm² by 27.5 Å, with a dipole correction. Its k-mesh is 2×2 shifted for structures and 2×2 shifted for energies, which are extrapolated from a Gaussian smearing of 0.2 eV. Each energy had a search for lower electronic states. rev-vdW-DF2's also tested for a magnet, and the other methods have spin only where it found one. In a bond or a structure the slab's atoms are marked (s) and the layer's (l), and z is from the slab's highest atom under the layer alone. Atoms count as bonded within 1.22 times the sum of their covalent radii plus 0.1 Å, and hollows of different stacking aren't told apart. Wavenumbers are with the slab held still, so by the reduced mass the stretch of a bond to one of its atoms is too low, by up to about half where that atom is much the lighter. The layer is held still too, so the stretch of a heavy atom's bond to one of its light atoms can be several times too low. The layer's copies are spectators, and whatever the equation names is added to them. Every structure has that same count, which stay whole on the slab but are arranged anew, and its energy is taken against the layer alone, as its own search arranged it, which needn't be the lowest way. What is added can squeeze the spectators into the rest of a small cell, which can cost more than on a wide face at this coverage. Only a metal atom that is added, bare or in a complex, may bond to spectators, and not if one of its ligands is their like. Any other bond to one counts as another species, and so as another step. Whether such a layer would form, or last at a process's temperature, isn't tested here. Each reactant and product is at its lowest found, in a cell of its own with the whole layer.", "the_layer_alone_in_rev-vdW-DF2": {"copies_by_their_bonds": {"C to 1 Ir (×2); O to 1 Ir (×2)": 2, "C to 1 Ir (×2); O to 1 Ir": 1}}, "search": "The learned potential PET-MAD began 18 scans and 40 guesses with the bonds half made, tried tops in 64 further arrangements of the spectators, and refined the lowest. DFT tried 3 of its lowest paths, and a lower one may exist. Moves between sites, of the spectators too, are taken to be faster than the step.", "known_errors": ["Against 15 barriers of small molecules on Ru, Rh, Ir and NiAl, derived from measurements (three are those of functionals that match molecular beams, one of them RPBE), the mean absolute error was 0.41 eV (46% of the mean size) in rev-vdW-DF2, 0.50 (55%) in r²SCAN+rVV10, 0.35 (39%) in optB88-vdW and 0.16 (18%) in RPBE. On average rev-vdW-DF2 put the 7 from the gas 0.56 eV (77%) too low, the 5 splittings on the surface 0.29 eV (31%) too low and the 3 recombinations 0.28 eV (22%) too high. In rev-vdW-DF2, 29 differences between them of over 0.2 eV (0.87 on average) were 58% off, and 86% had the right sign. So rev-vdW-DF2 missed our pass mark (0.2 eV and 25%, with differences under 50% off and 85% right in sign). RPBE met it. Trends between faces are barely tested. No measured case had a halogen, a precursor or a large ligand, or was on Mo or a silicide.", "That check is of clean faces. Among spectators only two values were checked, water's binding among O on Ru and CO's barrier to burning among O on Rh (with 0.44 of a layer, against the measured 0.5), and the mean absolute error was 0.18 eV (20% of the mean size) in rev-vdW-DF2, 0.33 (37%) in r²SCAN+rVV10, 0.18 (21%) in optB88-vdW and 0.27 (30%) in RPBE. These are too few for a pass.", "A lower arrangement may exist. A fragment that is no step's reactant has seldom had such a start.", "Of 161 random states and tops on covered faces, a search twice as long from another seed found one lower by over 0.1 eV for 29 (18%), by 1.12 eV at most, and only a higher one for 25. It found one for 1 of the 2 that had none.", "In 14 random cases with no spin in the narrower cells, VASP's r²SCAN+rVV10 gave the saddles' heights over their two ends within 0.008 eV of this program's on average (1.0% of their mean size), and 0.04 eV at worst."], "outcome": "The top is a saddle that was converged on DFT's forces, with a negative curvature along its mode. DFT relaxations from its two sides gave the structures before and after it. Those could stop at 0.05 eV/Å, so either may be a shelf and no true minimum.", "top_above_the_reactants_eV": {"covered": {"rev-vdW-DF2": 0.96, "r²SCAN+rVV10": 0.95, "optB88-vdW": 0.97, "RPBE": 1.24, "range": "0.29 eV, 28% of their mean size (0.02 eV without RPBE)"}, "clean": {"rev-vdW-DF2": 0.48, "r²SCAN+rVV10": 0.46, "optB88-vdW": 0.47, "RPBE": 0.7}}, "top_above_the_free_molecule_eV": {"covered": {"rev-vdW-DF2": -0.49, "r²SCAN+rVV10": -0.76, "optB88-vdW": -0.48, "RPBE": 0.59, "range": "1.35 eV, 233% of their mean size (0.28 eV without RPBE)", "signs": "differ, but only by RPBE's"}, "clean": {"rev-vdW-DF2": -0.63, "r²SCAN+rVV10": -0.89, "optB88-vdW": -0.65, "RPBE": 0.23}}, "top_above_the_products_eV": {"covered": {"rev-vdW-DF2": 1.5, "r²SCAN+rVV10": 1.57, "optB88-vdW": 1.55, "RPBE": 1.74, "range": "0.24 eV, 15% of their mean size (0.07 eV without RPBE)"}, "clean": {"rev-vdW-DF2": 1.37, "r²SCAN+rVV10": 1.49, "optB88-vdW": 1.36, "RPBE": 1.48}}, "reaction_energy_eV": {"covered": {"rev-vdW-DF2": -0.54, "r²SCAN+rVV10": -0.62, "optB88-vdW": -0.58, "RPBE": -0.5, "range": "0.12 eV, 21% of their mean size (0.08 eV without RPBE)", "signs": "agree"}, "clean": {"rev-vdW-DF2": -0.89, "r²SCAN+rVV10": -1.03, "optB88-vdW": -0.88, "RPBE": -0.78}}, "rise_of_the_top_from_the_clean_face_eV": {"rev-vdW-DF2": 0.14, "r²SCAN+rVV10": 0.12, "optB88-vdW": 0.17, "RPBE": 0.36, "range": "0.24 eV, 122% of their mean size (0.05 eV without RPBE)", "signs": "agree"}, "rates": {"about": "By transition-state theory, at kT/h over the highest in free energy of the top and the two sides, with no tunnelling, diffusion or count of equivalent paths. Where two fragments meet, a constant is per site, and is to be multiplied by both coverages. The adsorbate's atoms vibrate harmonically on a rigid slab, with imaginary modes and those under 50 cm⁻¹ raised to that, which understates the entropy of what is loosely bound. They leave out the layer's own vibrations and the entropy of its arrangements.", "°C": [200, 300, 400], "forward": {"rev-vdW-DF2_zero_point_change_to_the_top_eV": -0.05, "rev-vdW-DF2_prefactor_over_the_top_at_300_°C_per_s": "4.5e+11", "log10_rate_constant_per_s": {"rev-vdW-DF2": [2.0, 3.7, 4.9], "r²SCAN+rVV10": [2.1, 3.8, 5.0], "optB88-vdW": [1.9, 3.6, 4.8], "RPBE": [-1.0, 1.2, 2.8], "range": [3.1, 2.6, 2.2], "range_without_RPBE": [0.2, 0.2, 0.2]}}, "backward": {"rev-vdW-DF2_zero_point_change_to_the_top_eV": 0.01, "rev-vdW-DF2_prefactor_over_the_top_at_300_°C_per_s": "1.9e+12", "log10_rate_constant_per_s": {"rev-vdW-DF2": [-3.8, -1.0, 1.0], "r²SCAN+rVV10": [-4.5, -1.5, 0.5], "optB88-vdW": [-4.3, -1.4, 0.6], "RPBE": [-6.3, -3.1, -0.8], "range": [2.5, 2.1, 1.8], "range_without_RPBE": [0.7, 0.5, 0.5]}}, "from_the_gas": {"about": "Of an ideal gas that is trapped at every collision, and then either leaves or takes this step, on 15 sites a nm². It assumes a free way to where the path begins, which may be a ready hole in the layer, so the real chance may be orders of magnitude lower.", "collisions_per_site_and_s_at_10_Pa": [12000.0, 11000.0, 10000.0], "log10_chance_per_collision_if_the_way_in_is_free": {"rev-vdW-DF2": [-0.2, -0.7, -1.2], "r²SCAN+rVV10": [0.0, 0.0, -0.1], "optB88-vdW": [-0.3, -0.8, -1.3], "RPBE": [-11.2, -10.1, -9.2], "range": [11.2, 10.1, 9.1], "range_without_RPBE": [0.3, 0.8, 1.2]}}}, "in_rev-vdW-DF2": {"apart": {"HCOOH*": "O to 1 Ir", "HCO*": "C to 1 Ir; O to 1 Ir", "OH*": "O to 2 Ir"}, "along_the_path": {"before": {"eV_against_the_top_on_the_structures_mesh": -0.2, "parting_C2–O4_Å": 1.43, "bonded": "O to 2 Ir; C to 1 Ir"}, "top": {"eV_against_the_top_on_the_structures_mesh": 0.0, "parting_C2–O4_Å": 1.88, "bonded": "O to 1 Ir (×2); C to 1 Ir"}, "after": {"eV_against_the_top_on_the_structures_mesh": -0.4, "parting_C2–O4_Å": 3.01, "bonded": "O to 1 Ir (×2); C to 1 Ir"}}, "at_the_top": {"bonds_to_the_slab_Å": {"O1–Ir(s)": [2.07], "C2–Ir(s)": [2.04], "O4–Ir(s)": [2.08]}, "own_bonds_Å": {"O1–C2": 1.29, "C2–H3": 1.1, "O4–H5": 0.98}, "bader_charge_e": -0.51, "bader_charges_e": {"O1": -1.0, "C2": 0.73, "H3": 0.1, "O4": -0.9, "H5": 0.56}, "work_function_eV": {"the_layer_alone": 5.92, "with_it": 5.74}, "wavenumbers_cm-1": "299i 136 193 211 391 416 430 577 665 886 943 1180 1234 2944 3563", "to_the_nearest_spectators_Å": ["H5–F(l) 2.23", "O4–O(l) 3.15", "C2–O(l) 4.05"], "structure_Å": "O1 0.00 0.00 1.88; C2 -0.23 -1.26 1.72; H3 -0.30 -1.88 2.63; O4 -2.06 -1.23 1.29; H5 -2.49 -2.09 1.50; Ir(s) 0.07 0.72 -0.06; Ir(s) 0.53 -1.96 -0.05; Ir(s) -1.86 -1.08 -0.77; F(l) -2.60 -4.27 1.97; O(l) -4.98 -0.06 1.44; O(l) 1.79 -4.77 1.90"}}, "notes": ["Some of the clean face's values are from a cell of another width."], "doubts": ["The barrier to getting through the layer from the gas has no estimate here, and may be what limits this step."], "run_times": ["a search for a fragment's layers with the learned potential PET-MAD (218 atoms): 7,757 s on 16 vCPUs (AMD EPYC).", "anneals by molecular dynamics, and relaxations with a learned potential, and not DFT (162 atoms): 133 s on one shared H100.", "relaxations with a learned potential, and not DFT (162 atoms): 2 s on one shared H100.", "rev-vdW-DF2 relaxation of a slab in our DFT code, 4 runs (162 atoms): 438 to 728 s each on 16 vCPUs (AMD EPYC).", "rev-vdW-DF2 single point on a slab in our DFT code, with a search for lower electronic states, 4 runs (162 to 167 atoms): 148 to 1,115 s each on 16 vCPUs (AMD EPYC, Intel Xeon).", "a search for a fragment's poses with the learned potential PET-MAD (125 atoms): 1,403 s on 16 vCPUs (Intel Xeon).", "a search for a step's saddles with the learned potential PET-MAD, 2 runs (125 to 167 atoms): 869 to 3,967 s each on 16 vCPUs (AMD EPYC).", "a search for a fragment's poses among spectators with the learned potential PET-MAD (167 atoms): 1,194 s on 16 vCPUs (AMD EPYC).", "rev-vdW-DF2 search for a saddle and its ends in our DFT code, with the learned potential PET-MAD choosing the steps (167 atoms): 10,042 s on 16 vCPUs (Intel Xeon).", "r²SCAN+rVV10 single point on a slab in our DFT code, with a search for lower electronic states, 2 runs (162 to 167 atoms): 319 to 774 s each on 16 vCPUs (AMD EPYC, Intel Xeon).", "optB88-vdW single point on a slab in our DFT code, with a search for lower electronic states, 2 runs (162 to 167 atoms): 113 to 156 s each on 16 vCPUs (AMD EPYC).", "RPBE single point on a slab in our DFT code, with a search for lower electronic states, 2 runs (162 to 167 atoms): 130 to 139 s each on 16 vCPUs (AMD EPYC, Intel Xeon).", "rev-vdW-DF2 force constants of an adsorbate by finite differences in our DFT code (167 atoms): 3,506 s on 16 vCPUs (Intel Xeon)."]}